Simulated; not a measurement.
{"material": "amorphous HfSiO₄ on 4H-SiC", "family": "amorphous insulators on GaN and silicon carbide", "design": {"channel": "4H-SiC", "host": "Hf", "guest": "Si", "share": 0.5, "nitrogen": 0}, "what": "one periodic stack of amorphous HfSiO₄ and 4H-SiC(0001), with two interfaces", "formula": "Hf17C120H24O80Si137", "method": "Quenched from the melt with the learned potential PET-MAD, and partly relaxed in r²SCAN with the channel's inner planes held. The barriers use this stack's line-up, HSE06 edges for the channel, and dielectric-dependent PBE0 edges for the vibrating glass. The channel is two mirrored halves, whose backs are capped with hydrogen and face each other across a gap.", "check_against_measurements": {"summary": "Barriers for holes were compared with 18 photoemission values from three groups, mostly of simple oxides on GaN. A change of insulator within one group's values was 0.63 eV off, against 1.03 eV for predicting no change, but among the metal oxides alone it was hardly better than predicting no change. Barriers for electrons failed the same check (1.6 eV off, no better than no change), and oxynitrides, the interface's own dipole and the other properties are unchecked.", "properties": {"barrier for holes": {"bar": "missed, with an error in a change of 0.63 eV, where 0.5 was allowed and predicting no change gives 1.03", "least_change_taken_as_resolved": "0.65 eV"}}, "failed": {"barrier for electrons": "an error in a change of 1.63 eV, against a bar of 0.50 and 1.60 for predicting no change"}}, "known_limit": "Against 12 measured cases on GaN and SiC, ten of this method's conduction edges were within about 0.8 eV, as often high as low. MgO's was about 3 eV too low, and that of an oxide of Al and Ti 1.5 eV too high. So a change in the barrier for electrons between insulators was no better than predicting none.", "caveats": ["By our own rule, a cell is partly crystallised if its cations' strongest Bragg peak is over half a perfect crystal's. Glassy ones have 0.15 to 0.4 of it, and some lie between.", "The hybrid's gaps of these glasses can miss those of real films by about 2 eV either way. Silica's is 9.9 eV against a measured 8.9 (Afanas'ev and Stesmans, 2000), and MgO's barriers on GaN are 2.3 eV for holes and 0.1 for electrons, against a measured 1.2 and 2.8 (Supardan and colleagues, 2019)."], "against_photoemission": "This very pair wasn't compared. In the check's Al₂Hf₂O₇ on 4H-SiC, the insulator's conduction edge over the channel's valence edge is 0.24 eV below one group's measured value, and the barrier for holes is 1.01 eV above one group's measured value. In the check's HfO₂ on 4H-SiC, the insulator's conduction edge over the channel's valence edge is 0.23 eV above one group's measured value, and the barrier for holes is 0.57 eV above one group's measured value. In the check's SiO₂ on 4H-SiC, the insulator's conduction edge over the channel's valence edge is 0.13 eV above one group's measured value, and the barrier for holes is 0.88 eV above one group's measured value. This design may miss by another amount.", "quench_ps": 13.8, "partly_crystallised": false, "strongest_bragg_peak_of_the_cations": 0.202, "barriers_ev": {"electrons": 1.293, "holes": 3.131}, "r2scan_gap_at_one_k_point_ev": 2.512, "largest_force_left_ev_angstrom": 0.092, "structure_from_learned_potential": {"lattice_angstrom": [[9.228, 5.328, 0.0], [-9.228, 5.328, 0.0], [0.0, 0.0, 46.947]], "sites_fractional": [["Si", 0.9993, 0.5016, 0.5844], ["Si", 0.1603, 0.8322, 0.5845], ["Si", 0.9988, 0.9978, 0.5841], ["Si", 0.1661, 0.3391, 0.583], ["Si", 0.332, 0.6689, 0.584], ["Si", 0.3371, 0.1682, 0.5839], ["Si", 0.493, 0.4939, 0.5846], ["Si", 0.6631, 0.832, 0.5834], ["Si", 0.5024, 0.0021, 0.5829], ["Si", 0.6679, 0.3337, 0.5821], ["Si", 0.8324, 0.6688, 0.5832], ["Si", 0.8334, 0.1675, 0.5822], ["C", 0.1654, 0.6682, 0.5708], ["C", 0.3317, 0.9985, 0.5716], ["C", 0.1672, 0.1684, 0.5718], ["C", 0.3339, 0.5033, 0.57], ["C", 0.498, 0.8343, 0.57], ["C", 0.5009, 0.3339, 0.5699], ["C", 0.6619, 0.663, 0.5712], ["C", 0.833, 0.9995, 0.5708], ["C", 0.6666, 0.1671, 0.5686], ["C", 0.8335, 0.5019, 0.5706], ["C", 0.9984, 0.834, 0.5691], ["C", 0.9983, 0.3349, 0.5698], ["Si", 0.1663, 0.667, 0.5304], ["Si", 0.3327, 0.9994, 0.5305], ["Si", 0.1667, 0.1668, 0.5307], ["Si", 0.3338, 0.5009, 0.5301], ["Si", 0.4993, 0.8334, 0.53], ["Si", 0.5001, 0.3337, 0.5299], ["Si", 0.6654, 0.6655, 0.5305], ["Si", 0.8335, 0.9998, 0.5302], ["Si", 0.6665, 0.1666, 0.5293], ["Si", 0.8337, 0.5005, 0.5302], ["Si", 0.9998, 0.8334, 0.5298], ["Si", 0.9997, 0.3339, 0.5299], ["C", 0.1667, 0.5, 0.5168], ["C", 0.3333, 0.8333, 0.5168], ["C", 0.1667, 1.0, 0.5168], ["C", 0.3333, 0.3333, 0.5168], ["C", 0.5, 0.6667, 0.5168], ["C", 0.5, 0.1667, 0.5168], ["C", 0.6667, 0.5, 0.5168], ["C", 0.8333, 0.8333, 0.5168], ["C", 0.6667, 1.0, 0.5168], ["C", 0.8333, 0.3333, 0.5168], ["C", 0.0, 0.6667, 0.5168], ["C", 0.0, 0.1667, 0.5168], ["Si", 0.1667, 0.5, 0.4765], ["Si", 0.3333, 0.8333, 0.4765], ["Si", 0.1667, 1.0, 0.4765], ["Si", 0.3333, 0.3333, 0.4765], ["Si", 0.5, 0.6667, 0.4765], ["Si", 0.5, 0.1667, 0.4765], ["Si", 0.6667, 0.5, 0.4765], ["Si", 0.8333, 0.8333, 0.4765], ["Si", 0.6667, 1.0, 0.4765], ["Si", 0.8333, 0.3333, 0.4765], ["Si", 0.0, 0.6667, 0.4765], ["Si", 0.0, 0.1667, 0.4765], ["C", 0.1667, 0.6667, 0.463], ["C", 0.3333, 0.0, 0.463], ["C", 0.1667, 0.1667, 0.463], ["C", 0.3333, 0.5, 0.463], ["C", 0.5, 0.8333, 0.463], ["C", 0.5, 0.3333, 0.463], ["C", 0.6667, 0.6667, 0.463], ["C", 0.8333, 0.0, 0.463], ["C", 0.6667, 0.1667, 0.463], ["C", 0.8333, 0.5, 0.463], ["C", 0.0, 0.8333, 0.463], ["C", 0.0, 0.3333, 0.463], ["Si", 0.1667, 0.6667, 0.4228], ["Si", 0.3333, 0.0, 0.4228], ["Si", 0.1667, 0.1667, 0.4228], ["Si", 0.3333, 0.5, 0.4228], ["Si", 0.5, 0.8333, 0.4228], ["Si", 0.5, 0.3333, 0.4228], ["Si", 0.6667, 0.6667, 0.4228], ["Si", 0.8333, 0.0, 0.4228], ["Si", 0.6667, 0.1667, 0.4228], ["Si", 0.8333, 0.5, 0.4228], ["Si", 0.0, 0.8333, 0.4228], ["Si", 0.0, 0.3333, 0.4228], ["C", 1.0, 0.5, 0.4095], ["C", 0.1667, 0.8333, 0.4095], ["C", 0.0, 0.0, 0.4095], ["C", 0.1667, 0.3333, 0.4095], ["C", 0.3333, 0.6667, 0.4095], ["C", 0.3333, 0.1667, 0.4095], ["C", 0.5, 0.5, 0.4095], ["C", 0.6667, 0.8333, 0.4095], ["C", 0.5, 1.0, 0.4095], ["C", 0.6667, 0.3333, 0.4095], ["C", 0.8333, 0.6667, 0.4095], ["C", 0.8333, 0.1667, 0.4095], ["Si", 1.0, 0.5, 0.3692], ["Si", 0.1667, 0.8333, 0.3692], ["Si", 0.0, 0.0, 0.3692], ["Si", 0.1667, 0.3333, 0.3692], ["Si", 0.3333, 0.6667, 0.3692], ["Si", 0.3333, 0.1667, 0.3692], ["Si", 0.5, 0.5, 0.3692], ["Si", 0.6667, 0.8333, 0.3692], ["Si", 0.5, 1.0, 0.3692], ["Si", 0.6667, 0.3333, 0.3692], ["Si", 0.8333, 0.6667, 0.3692], ["Si", 0.8333, 0.1667, 0.3692], ["C", 0.1667, 0.6667, 0.3558], ["C", 0.3333, 0.0, 0.3558], ["C", 0.1667, 0.1667, 0.3558], ["C", 0.3333, 0.5, 0.3558], ["C", 0.5, 0.8333, 0.3558], ["C", 0.5, 0.3333, 0.3558], ["C", 0.6667, 0.6667, 0.3558], ["C", 0.8333, 0.0, 0.3558], ["C", 0.6667, 0.1667, 0.3558], ["C", 0.8333, 0.5, 0.3558], ["C", 0.0, 0.8333, 0.3558], ["C", 0.0, 0.3333, 0.3558], ["H", 0.1667, 0.6667, 0.333], ["H", 0.3333, 0.0, 0.333], ["H", 0.1667, 0.1667, 0.333], ["H", 0.3333, 0.5, 0.333], ["H", 0.5, 0.8333, 0.333], ["H", 0.5, 0.3333, 0.333], ["H", 0.6667, 0.6667, 0.333], ["H", 0.8333, 0.0, 0.333], ["H", 0.6667, 0.1667, 0.333], ["H", 0.8333, 0.5, 0.333], ["H", 0.0, 0.8333, 0.333], ["H", 0.0, 0.3333, 0.333], ["Si", 0.9944, 0.4997, 0.0001], ["Si", 0.1653, 0.8349, 0.9991], ["Si", 0.9997, 0.999, 0.9979], ["Si", 0.1695, 0.3401, 0.9989], ["Si", 0.3318, 0.6672, 0.001], ["Si", 0.3353, 0.1705, 0.9992], ["Si", 0.5042, 0.5017, 0.002], ["Si", 0.6658, 0.832, 0.0008], ["Si", 0.5038, 0.9992, 0.9991], ["Si", 0.6641, 0.3317, 0.0013], ["Si", 0.835, 0.6717, 0.9996], ["Si", 0.834, 0.1692, 0.9994], ["C", 0.164, 0.6667, 0.0129], ["C", 0.3351, 0.0017, 0.0117], ["C", 0.1667, 0.1696, 0.0113], ["C", 0.3354, 0.5023, 0.0136], ["C", 0.498, 0.8328, 0.0138], ["C", 0.4996, 0.3327, 0.0148], ["C", 0.6687, 0.6679, 0.0143], ["C", 0.8344, 0.0016, 0.0124], ["C", 0.6666, 0.1669, 0.0136], ["C", 0.8299, 0.5007, 0.0132], ["C", 0.0012, 0.8358, 0.0138], ["C", 0.0015, 0.3359, 0.0129], ["Si", 0.1659, 0.6668, 0.0534], ["Si", 0.3337, 0.0005, 0.0528], ["Si", 0.1664, 0.167, 0.0527], ["Si", 0.3335, 0.5002, 0.0538], ["Si", 0.4995, 0.8334, 0.0537], ["Si", 0.4998, 0.3328, 0.0542], ["Si", 0.6675, 0.6671, 0.054], ["Si", 0.834, 0.0004, 0.053], ["Si", 0.6664, 0.1665, 0.0536], ["Si", 0.8327, 0.5002, 0.0536], ["Si", 0.0002, 0.834, 0.0534], ["Si", 0.0004, 0.3336, 0.0533], ["C", 0.1667, 0.5, 0.0669], ["C", 0.3333, 0.8333, 0.0669], ["C", 0.1667, 1.0, 0.0669], ["C", 0.3333, 0.3333, 0.0669], ["C", 0.5, 0.6667, 0.0669], ["C", 0.5, 0.1667, 0.0669], ["C", 0.6667, 0.5, 0.0669], ["C", 0.8333, 0.8333, 0.0669], ["C", 0.6667, 1.0, 0.0669], ["C", 0.8333, 0.3333, 0.0669], ["C", 0.0, 0.6667, 0.0669], ["C", 0.0, 0.1667, 0.0669], ["Si", 0.1667, 0.5, 0.1073], ["Si", 0.3333, 0.8333, 0.1073], ["Si", 0.1667, 1.0, 0.1073], ["Si", 0.3333, 0.3333, 0.1073], ["Si", 0.5, 0.6667, 0.1073], ["Si", 0.5, 0.1667, 0.1073], ["Si", 0.6667, 0.5, 0.1073], ["Si", 0.8333, 0.8333, 0.1073], ["Si", 0.6667, 1.0, 0.1073], ["Si", 0.8333, 0.3333, 0.1073], ["Si", 0.0, 0.6667, 0.1073], ["Si", 0.0, 0.1667, 0.1073], ["C", 0.1667, 0.6667, 0.1207], ["C", 0.3333, 0.0, 0.1207], ["C", 0.1667, 0.1667, 0.1207], ["C", 0.3333, 0.5, 0.1207], ["C", 0.5, 0.8333, 0.1207], ["C", 0.5, 0.3333, 0.1207], ["C", 0.6667, 0.6667, 0.1207], ["C", 0.8333, 0.0, 0.1207], ["C", 0.6667, 0.1667, 0.1207], ["C", 0.8333, 0.5, 0.1207], ["C", 0.0, 0.8333, 0.1207], ["C", 0.0, 0.3333, 0.1207], ["Si", 0.1667, 0.6667, 0.1609], ["Si", 0.3333, 0.0, 0.1609], ["Si", 0.1667, 0.1667, 0.1609], ["Si", 0.3333, 0.5, 0.1609], ["Si", 0.5, 0.8333, 0.1609], ["Si", 0.5, 0.3333, 0.1609], ["Si", 0.6667, 0.6667, 0.1609], ["Si", 0.8333, 0.0, 0.1609], ["Si", 0.6667, 0.1667, 0.1609], ["Si", 0.8333, 0.5, 0.1609], ["Si", 0.0, 0.8333, 0.1609], ["Si", 0.0, 0.3333, 0.1609], ["C", 1.0, 0.5, 0.1742], ["C", 0.1667, 0.8333, 0.1742], ["C", 0.0, 0.0, 0.1742], ["C", 0.1667, 0.3333, 0.1742], ["C", 0.3333, 0.6667, 0.1742], ["C", 0.3333, 0.1667, 0.1742], ["C", 0.5, 0.5, 0.1742], ["C", 0.6667, 0.8333, 0.1742], ["C", 0.5, 1.0, 0.1742], ["C", 0.6667, 0.3333, 0.1742], ["C", 0.8333, 0.6667, 0.1742], ["C", 0.8333, 0.1667, 0.1742], ["Si", 1.0, 0.5, 0.2145], ["Si", 0.1667, 0.8333, 0.2145], ["Si", 0.0, 0.0, 0.2145], ["Si", 0.1667, 0.3333, 0.2145], ["Si", 0.3333, 0.6667, 0.2145], ["Si", 0.3333, 0.1667, 0.2145], ["Si", 0.5, 0.5, 0.2145], ["Si", 0.6667, 0.8333, 0.2145], ["Si", 0.5, 1.0, 0.2145], ["Si", 0.6667, 0.3333, 0.2145], ["Si", 0.8333, 0.6667, 0.2145], ["Si", 0.8333, 0.1667, 0.2145], ["C", 0.1667, 0.6667, 0.228], ["C", 0.3333, 0.0, 0.228], ["C", 0.1667, 0.1667, 0.228], ["C", 0.3333, 0.5, 0.228], ["C", 0.5, 0.8333, 0.228], ["C", 0.5, 0.3333, 0.228], ["C", 0.6667, 0.6667, 0.228], ["C", 0.8333, 0.0, 0.228], ["C", 0.6667, 0.1667, 0.228], ["C", 0.8333, 0.5, 0.228], ["C", 0.0, 0.8333, 0.228], ["C", 0.0, 0.3333, 0.228], ["H", 0.1667, 0.6667, 0.2508], ["H", 0.3333, 0.0, 0.2508], ["H", 0.1667, 0.1667, 0.2508], ["H", 0.3333, 0.5, 0.2508], ["H", 0.5, 0.8333, 0.2508], ["H", 0.5, 0.3333, 0.2508], ["H", 0.6667, 0.6667, 0.2508], ["H", 0.8333, 0.0, 0.2508], ["H", 0.6667, 0.1667, 0.2508], ["H", 0.8333, 0.5, 0.2508], ["H", 0.0, 0.8333, 0.2508], ["H", 0.0, 0.3333, 0.2508], ["O", 0.6315, 0.7308, 0.9082], ["O", 0.1726, 0.1255, 0.8549], ["Hf", 0.8492, 0.142, 0.7448], ["O", 0.8461, 0.6849, 0.9651], ["O", 0.681, 0.1848, 0.6639], ["Hf", 0.7436, 0.813, 0.8731], ["O", 0.1845, 0.3715, 0.9639], ["Hf", 0.3386, 0.9857, 0.7282], ["O", 0.4824, 0.7103, 0.7745], ["O", 0.365, 0.8503, 0.7517], ["O", 0.953, 0.3484, 0.7345], ["O", 0.2371, 0.0596, 0.7514], ["O", 0.7719, 0.672, 0.71], ["O", 0.8176, 0.1704, 0.6173], ["Hf", 0.6687, 0.3592, 0.6898], ["O", 0.9761, 0.4956, 0.9656], ["O", 0.3528, 0.5682, 0.6665], ["O", 0.7454, 0.0556, 0.7054], ["O", 0.2107, 0.3035, 0.708], ["O", 0.1845, 0.3683, 0.8288], ["Si", 0.6426, 0.5662, 0.7317], ["O", 0.8277, 0.1832, 0.9654], ["Si", 0.3719, 0.9579, 0.9021], ["O", 0.9853, 0.8795, 0.7294], ["O", 0.3697, 0.8196, 0.9154], ["O", 0.2053, 0.8642, 0.701], ["Hf", 0.6737, 0.1523, 0.9368], ["O", 0.0445, 0.3103, 0.6674], ["Hf", 0.7301, 0.0825, 0.8189], ["Hf", 0.2085, 0.5627, 0.8316], ["O", 0.0293, 0.2494, 0.8749], ["Si", 0.9727, 0.5046, 0.9315], ["O", 0.6789, 0.9971, 0.9171], ["O", 0.5128, 0.9539, 0.8177], ["O", 0.8473, 0.6865, 0.6178], ["Hf", 0.3113, 0.5105, 0.7073], ["O", 0.678, 0.6314, 0.7639], ["O", 0.5407, 0.1261, 0.7087], ["O", 0.503, 0.5781, 0.7224], ["O", 0.6477, 0.9232, 0.8573], ["O", 0.3601, 0.1999, 0.9642], ["Si", 0.1752, 0.2795, 0.8578], ["Si", 0.4774, 0.8804, 0.8488], ["O", 0.0135, 0.9278, 0.7871], ["O", 0.5243, 0.994, 0.9645], ["O", 0.3921, 0.9475, 0.8669], ["Si", 0.3993, 0.3148, 0.6403], ["O", 0.9163, 0.0754, 0.8212], ["Hf", 0.5315, 0.8072, 0.9346], ["Hf", 0.9889, 0.7146, 0.7025], ["O", 0.5123, 0.4857, 0.9674], ["O", 0.7731, 0.2422, 0.8451], ["Hf", 0.1448, 0.487, 0.6449], ["O", 0.9936, 0.9741, 0.6189], ["Hf", 0.916, 0.3454, 0.8741], ["Si", 0.676, 0.1734, 0.6288], ["O", 0.2064, 0.9377, 0.9036], ["Si", 0.1181, 0.2199, 0.6792], ["O", 0.6725, 0.7951, 0.6739], ["Si", 0.2451, 0.5144, 0.9438], ["Si", 0.0649, 0.9969, 0.7548], ["Hf", 0.0931, 0.9347, 0.8697], ["O", 0.3184, 0.3871, 0.8752], ["Si", 0.5055, 0.3441, 0.9524], ["O", 0.0159, 0.6254, 0.7387], ["O", 0.0137, 0.1165, 0.7524], ["O", 0.4665, 0.4624, 0.6195], ["O", 0.1572, 0.8331, 0.9645], ["O", 0.4949, 0.1122, 0.9136], ["O", 0.1332, 0.8307, 0.6193], ["O", 0.3637, 0.1821, 0.6183], ["O", 0.9186, 0.8479, 0.8405], ["O", 0.0038, 0.9852, 0.9634], ["Hf", 0.8206, 0.8891, 0.7023], ["O", 0.6733, 0.3155, 0.6172], ["O", 0.7489, 0.1403, 0.7788], ["O", 0.5254, 0.3548, 0.6638], ["O", 0.6509, 0.8141, 0.967], ["O", 0.9925, 0.0604, 0.6866], ["O", 0.5299, 0.3814, 0.9192], ["O", 0.1419, 0.5545, 0.6976], ["O", 0.2477, 0.2446, 0.6575], ["O", 0.1186, 0.4994, 0.9222], ["O", 0.3305, 0.6716, 0.6192], ["O", 0.6385, 0.6122, 0.8627], ["O", 0.9371, 0.8856, 0.8965], ["O", 0.9695, 0.6402, 0.9182], ["Hf", 0.5114, 0.7611, 0.6497], ["Si", 0.6539, 0.7682, 0.7697], ["O", 0.1684, 0.3649, 0.6168], ["O", 0.6412, 0.3215, 0.9649], ["O", 0.2319, 0.5615, 0.7459], ["O", 0.8649, 0.5097, 0.6848], ["O", 0.9683, 0.8127, 0.6664], ["Si", 0.9864, 0.8275, 0.6327], ["Hf", 0.498, 0.513, 0.8952], ["Hf", 0.0036, 0.825, 0.9397], ["O", 0.5317, 0.0247, 0.6181], ["O", 0.0429, 0.5288, 0.855], ["O", 0.2281, 0.66, 0.7953], ["O", 0.4929, 0.9055, 0.6741], ["O", 0.7294, 0.8881, 0.7442], ["O", 0.0081, 0.5057, 0.619], ["Si", 0.9046, 0.926, 0.8111], ["O", 0.6179, 0.4062, 0.7271], ["O", 0.7341, 0.8414, 0.7999], ["O", 0.3849, 0.5626, 0.924], ["Si", 0.0683, 0.5164, 0.7295], ["Si", 0.3305, 0.7041, 0.7678], ["Si", 0.6117, 0.0516, 0.6884], ["O", 0.3247, 0.6595, 0.9653], ["O", 0.6469, 0.8255, 0.6174], ["O", 0.8427, 0.3536, 0.9149], ["O", 0.3839, 0.7054, 0.8506]]}, "structure_after_r2scan": {"lattice_angstrom": [[9.228, 5.328, 0.0], [-9.228, 5.328, 0.0], [0.0, 0.0, 46.947]], "sites_fractional": [["Si", 0.9994, 0.5, 0.5843], ["Si", 0.1606, 0.8309, 0.5845], ["Si", 0.9986, 0.9961, 0.5843], ["Si", 0.1657, 0.3362, 0.5828], ["Si", 0.332, 0.6673, 0.5838], ["Si", 0.3364, 0.1669, 0.5839], ["Si", 0.4931, 0.4927, 0.5845], ["Si", 0.663, 0.8303, 0.5836], ["Si", 0.5019, 0.0004, 0.583], ["Si", 0.6676, 0.3321, 0.5822], ["Si", 0.8324, 0.6671, 0.5834], ["Si", 0.8334, 0.1659, 0.5823], ["C", 0.1654, 0.6671, 0.5709], ["C", 0.3317, 0.9975, 0.5717], ["C", 0.1666, 0.1662, 0.5718], ["C", 0.3335, 0.5014, 0.57], ["C", 0.4982, 0.833, 0.5702], ["C", 0.5008, 0.3326, 0.57], ["C", 0.6622, 0.6619, 0.5714], ["C", 0.8329, 0.998, 0.571], ["C", 0.6665, 0.1657, 0.5688], ["C", 0.8331, 0.5003, 0.5708], ["C", 0.9983, 0.8325, 0.5692], ["C", 0.9981, 0.333, 0.5699], ["Si", 0.1664, 0.6669, 0.5304], ["Si", 0.3327, 0.9991, 0.5306], ["Si", 0.1665, 0.1663, 0.5307], ["Si", 0.3338, 0.5007, 0.5301], ["Si", 0.4993, 0.8331, 0.5301], ["Si", 0.5003, 0.3336, 0.53], ["Si", 0.6654, 0.6652, 0.5306], ["Si", 0.8334, 0.9995, 0.5303], ["Si", 0.6666, 0.1664, 0.5294], ["Si", 0.8336, 0.5002, 0.5302], ["Si", 0.9998, 0.8332, 0.5298], ["Si", 0.9996, 0.3335, 0.5299], ["C", 0.1667, 0.5, 0.5168], ["C", 0.3333, 0.8333, 0.5168], ["C", 0.1667, 1.0, 0.5168], ["C", 0.3333, 0.3333, 0.5168], ["C", 0.5, 0.6667, 0.5168], ["C", 0.5, 0.1667, 0.5168], ["C", 0.6667, 0.5, 0.5168], ["C", 0.8333, 0.8333, 0.5168], ["C", 0.6667, 1.0, 0.5168], ["C", 0.8333, 0.3333, 0.5168], ["C", 0.0, 0.6667, 0.5168], ["C", 0.0, 0.1667, 0.5168], ["Si", 0.1667, 0.5, 0.4765], ["Si", 0.3333, 0.8333, 0.4765], ["Si", 0.1667, 1.0, 0.4765], ["Si", 0.3333, 0.3333, 0.4765], ["Si", 0.5, 0.6667, 0.4765], ["Si", 0.5, 0.1667, 0.4765], ["Si", 0.6667, 0.5, 0.4765], ["Si", 0.8333, 0.8333, 0.4765], ["Si", 0.6667, 1.0, 0.4765], ["Si", 0.8333, 0.3333, 0.4765], ["Si", 0.0, 0.6667, 0.4765], ["Si", 0.0, 0.1667, 0.4765], ["C", 0.1667, 0.6667, 0.463], ["C", 0.3333, 0.0, 0.463], ["C", 0.1667, 0.1667, 0.463], ["C", 0.3333, 0.5, 0.463], ["C", 0.5, 0.8333, 0.463], ["C", 0.5, 0.3333, 0.463], ["C", 0.6667, 0.6667, 0.463], ["C", 0.8333, 0.0, 0.463], ["C", 0.6667, 0.1667, 0.463], ["C", 0.8333, 0.5, 0.463], ["C", 0.0, 0.8333, 0.463], ["C", 0.0, 0.3333, 0.463], ["Si", 0.1667, 0.6667, 0.4228], ["Si", 0.3333, 0.0, 0.4228], ["Si", 0.1667, 0.1667, 0.4228], ["Si", 0.3333, 0.5, 0.4228], ["Si", 0.5, 0.8333, 0.4228], ["Si", 0.5, 0.3333, 0.4228], ["Si", 0.6667, 0.6667, 0.4228], ["Si", 0.8333, 0.0, 0.4228], ["Si", 0.6667, 0.1667, 0.4228], ["Si", 0.8333, 0.5, 0.4228], ["Si", 0.0, 0.8333, 0.4228], ["Si", 0.0, 0.3333, 0.4228], ["C", 1.0, 0.5, 0.4095], ["C", 0.1667, 0.8333, 0.4095], ["C", 0.0, 0.0, 0.4095], ["C", 0.1667, 0.3333, 0.4095], ["C", 0.3333, 0.6667, 0.4095], ["C", 0.3333, 0.1667, 0.4095], ["C", 0.5, 0.5, 0.4095], ["C", 0.6667, 0.8333, 0.4095], ["C", 0.5, 1.0, 0.4095], ["C", 0.6667, 0.3333, 0.4095], ["C", 0.8333, 0.6667, 0.4095], ["C", 0.8333, 0.1667, 0.4095], ["Si", 1.0, 0.5, 0.3692], ["Si", 0.1667, 0.8333, 0.3692], ["Si", 0.0, 0.0, 0.3692], ["Si", 0.1667, 0.3333, 0.3692], ["Si", 0.3333, 0.6667, 0.3692], ["Si", 0.3333, 0.1667, 0.3692], ["Si", 0.5, 0.5, 0.3692], ["Si", 0.6667, 0.8333, 0.3692], ["Si", 0.5, 1.0, 0.3692], ["Si", 0.6667, 0.3333, 0.3692], ["Si", 0.8333, 0.6667, 0.3692], ["Si", 0.8333, 0.1667, 0.3692], ["C", 0.1667, 0.6667, 0.3558], ["C", 0.3333, 0.0, 0.3558], ["C", 0.1667, 0.1667, 0.3558], ["C", 0.3333, 0.5, 0.3558], ["C", 0.5, 0.8333, 0.3558], ["C", 0.5, 0.3333, 0.3558], ["C", 0.6667, 0.6667, 0.3558], ["C", 0.8333, 0.0, 0.3558], ["C", 0.6667, 0.1667, 0.3558], ["C", 0.8333, 0.5, 0.3558], ["C", 0.0, 0.8333, 0.3558], ["C", 0.0, 0.3333, 0.3558], ["H", 0.1667, 0.6667, 0.333], ["H", 0.3333, 0.0, 0.333], ["H", 0.1667, 0.1667, 0.333], ["H", 0.3333, 0.5, 0.333], ["H", 0.5, 0.8333, 0.333], ["H", 0.5, 0.3333, 0.333], ["H", 0.6667, 0.6667, 0.333], ["H", 0.8333, 0.0, 0.333], ["H", 0.6667, 0.1667, 0.333], ["H", 0.8333, 0.5, 0.333], ["H", 0.0, 0.8333, 0.333], ["H", 0.0, 0.3333, 0.333], ["Si", 0.9954, 0.4991, 0.0004], ["Si", 0.1661, 0.8341, 0.9993], ["Si", 0.9999, 0.9984, 0.9982], ["Si", 0.1699, 0.3393, 0.9992], ["Si", 0.3325, 0.6662, 0.0012], ["Si", 0.3357, 0.1697, 0.9994], ["Si", 0.5045, 0.5008, 0.0022], ["Si", 0.6662, 0.8311, 0.0011], ["Si", 0.5042, 0.9984, 0.9993], ["Si", 0.665, 0.3312, 0.0017], ["Si", 0.8353, 0.6706, 0.9999], ["Si", 0.8345, 0.1685, 0.9997], ["C", 0.165, 0.6661, 0.0129], ["C", 0.3357, 0.0013, 0.0117], ["C", 0.1672, 0.169, 0.0113], ["C", 0.336, 0.5015, 0.0137], ["C", 0.4985, 0.8319, 0.0139], ["C", 0.5001, 0.3321, 0.0149], ["C", 0.669, 0.6671, 0.0143], ["C", 0.8347, 0.0009, 0.0125], ["C", 0.6671, 0.1664, 0.0137], ["C", 0.8309, 0.5001, 0.0133], ["C", 0.0018, 0.8351, 0.0138], ["C", 0.0021, 0.3353, 0.013], ["Si", 0.166, 0.6666, 0.0534], ["Si", 0.3338, 0.0003, 0.0529], ["Si", 0.1664, 0.1669, 0.0527], ["Si", 0.3337, 0.5001, 0.0538], ["Si", 0.4994, 0.8331, 0.0538], ["Si", 0.4999, 0.3327, 0.0543], ["Si", 0.6675, 0.6668, 0.054], ["Si", 0.834, 0.0002, 0.0531], ["Si", 0.6664, 0.1663, 0.0537], ["Si", 0.8326, 0.5001, 0.0536], ["Si", 0.0002, 0.8338, 0.0535], ["Si", 0.0005, 0.3335, 0.0533], ["C", 0.1667, 0.5, 0.0669], ["C", 0.3333, 0.8333, 0.0669], ["C", 0.1667, 1.0, 0.0669], ["C", 0.3333, 0.3333, 0.0669], ["C", 0.5, 0.6667, 0.0669], ["C", 0.5, 0.1667, 0.0669], ["C", 0.6667, 0.5, 0.0669], ["C", 0.8333, 0.8333, 0.0669], ["C", 0.6667, 1.0, 0.0669], ["C", 0.8333, 0.3333, 0.0669], ["C", 0.0, 0.6667, 0.0669], ["C", 0.0, 0.1667, 0.0669], ["Si", 0.1667, 0.5, 0.1073], ["Si", 0.3333, 0.8333, 0.1073], ["Si", 0.1667, 1.0, 0.1073], ["Si", 0.3333, 0.3333, 0.1073], ["Si", 0.5, 0.6667, 0.1073], ["Si", 0.5, 0.1667, 0.1073], ["Si", 0.6667, 0.5, 0.1073], ["Si", 0.8333, 0.8333, 0.1073], ["Si", 0.6667, 1.0, 0.1073], ["Si", 0.8333, 0.3333, 0.1073], ["Si", 0.0, 0.6667, 0.1073], ["Si", 0.0, 0.1667, 0.1073], ["C", 0.1667, 0.6667, 0.1207], ["C", 0.3333, 0.0, 0.1207], ["C", 0.1667, 0.1667, 0.1207], ["C", 0.3333, 0.5, 0.1207], ["C", 0.5, 0.8333, 0.1207], ["C", 0.5, 0.3333, 0.1207], ["C", 0.6667, 0.6667, 0.1207], ["C", 0.8333, 0.0, 0.1207], ["C", 0.6667, 0.1667, 0.1207], ["C", 0.8333, 0.5, 0.1207], ["C", 0.0, 0.8333, 0.1207], ["C", 0.0, 0.3333, 0.1207], ["Si", 0.1667, 0.6667, 0.1609], ["Si", 0.3333, 0.0, 0.1609], ["Si", 0.1667, 0.1667, 0.1609], ["Si", 0.3333, 0.5, 0.1609], ["Si", 0.5, 0.8333, 0.1609], ["Si", 0.5, 0.3333, 0.1609], ["Si", 0.6667, 0.6667, 0.1609], ["Si", 0.8333, 0.0, 0.1609], ["Si", 0.6667, 0.1667, 0.1609], ["Si", 0.8333, 0.5, 0.1609], ["Si", 0.0, 0.8333, 0.1609], ["Si", 0.0, 0.3333, 0.1609], ["C", 1.0, 0.5, 0.1742], ["C", 0.1667, 0.8333, 0.1742], ["C", 0.0, 0.0, 0.1742], ["C", 0.1667, 0.3333, 0.1742], ["C", 0.3333, 0.6667, 0.1742], ["C", 0.3333, 0.1667, 0.1742], ["C", 0.5, 0.5, 0.1742], ["C", 0.6667, 0.8333, 0.1742], ["C", 0.5, 1.0, 0.1742], ["C", 0.6667, 0.3333, 0.1742], ["C", 0.8333, 0.6667, 0.1742], ["C", 0.8333, 0.1667, 0.1742], ["Si", 1.0, 0.5, 0.2145], ["Si", 0.1667, 0.8333, 0.2145], ["Si", 0.0, 0.0, 0.2145], ["Si", 0.1667, 0.3333, 0.2145], ["Si", 0.3333, 0.6667, 0.2145], ["Si", 0.3333, 0.1667, 0.2145], ["Si", 0.5, 0.5, 0.2145], ["Si", 0.6667, 0.8333, 0.2145], ["Si", 0.5, 1.0, 0.2145], ["Si", 0.6667, 0.3333, 0.2145], ["Si", 0.8333, 0.6667, 0.2145], ["Si", 0.8333, 0.1667, 0.2145], ["C", 0.1667, 0.6667, 0.228], ["C", 0.3333, 0.0, 0.228], ["C", 0.1667, 0.1667, 0.228], ["C", 0.3333, 0.5, 0.228], ["C", 0.5, 0.8333, 0.228], ["C", 0.5, 0.3333, 0.228], ["C", 0.6667, 0.6667, 0.228], ["C", 0.8333, 0.0, 0.228], ["C", 0.6667, 0.1667, 0.228], ["C", 0.8333, 0.5, 0.228], ["C", 0.0, 0.8333, 0.228], ["C", 0.0, 0.3333, 0.228], ["H", 0.1667, 0.6667, 0.2508], ["H", 0.3333, 0.0, 0.2508], ["H", 0.1667, 0.1667, 0.2508], ["H", 0.3333, 0.5, 0.2508], ["H", 0.5, 0.8333, 0.2508], ["H", 0.5, 0.3333, 0.2508], ["H", 0.6667, 0.6667, 0.2508], ["H", 0.8333, 0.0, 0.2508], ["H", 0.6667, 0.1667, 0.2508], ["H", 0.8333, 0.5, 0.2508], ["H", 0.0, 0.8333, 0.2508], ["H", 0.0, 0.3333, 0.2508], ["O", 0.6345, 0.7284, 0.9087], ["O", 0.172, 0.1172, 0.8557], ["Hf", 0.852, 0.1399, 0.7458], ["O", 0.8464, 0.6832, 0.9653], ["O", 0.6819, 0.1814, 0.664], ["Hf", 0.7476, 0.8092, 0.8741], ["O", 0.1849, 0.3704, 0.964], ["Hf", 0.3421, 0.9842, 0.7289], ["O", 0.4851, 0.7092, 0.7752], ["O", 0.3663, 0.8486, 0.7526], ["O", 0.9561, 0.3474, 0.7364], ["O", 0.2387, 0.0554, 0.7519], ["O", 0.7727, 0.6709, 0.7104], ["O", 0.8176, 0.1684, 0.6175], ["Hf", 0.6665, 0.3548, 0.6896], ["O", 0.9777, 0.4954, 0.9658], ["O", 0.3527, 0.5687, 0.667], ["O", 0.747, 0.054, 0.7061], ["O", 0.2116, 0.3027, 0.7086], ["O", 0.1894, 0.3607, 0.829], ["Si", 0.6396, 0.5635, 0.7311], ["O", 0.8289, 0.1822, 0.9657], ["Si", 0.3737, 0.9551, 0.9025], ["O", 0.9861, 0.8781, 0.7294], ["O", 0.3718, 0.8169, 0.9158], ["O", 0.2074, 0.86, 0.7024], ["Hf", 0.6761, 0.1506, 0.9372], ["O", 0.049, 0.3141, 0.6682], ["Hf", 0.7348, 0.0789, 0.8201], ["Hf", 0.2164, 0.5561, 0.832], ["O", 0.0378, 0.2498, 0.8762], ["Si", 0.9742, 0.5042, 0.9318], ["O", 0.6815, 0.995, 0.9177], ["O", 0.5173, 0.9502, 0.8187], ["O", 0.8483, 0.6842, 0.6181], ["Hf", 0.3086, 0.5095, 0.7076], ["O", 0.6749, 0.6252, 0.7636], ["O", 0.5443, 0.1251, 0.7092], ["O", 0.5024, 0.5798, 0.722], ["O", 0.6506, 0.9188, 0.8583], ["O", 0.3609, 0.1985, 0.9643], ["Si", 0.1799, 0.2737, 0.8584], ["Si", 0.4806, 0.8754, 0.8497], ["O", 0.0147, 0.9213, 0.7872], ["O", 0.5261, 0.9936, 0.9647], ["O", 0.3936, 0.9415, 0.8673], ["Si", 0.3992, 0.3139, 0.6401], ["O", 0.9179, 0.0669, 0.8221], ["Hf", 0.5338, 0.8053, 0.935], ["Hf", 0.9896, 0.7109, 0.7033], ["O", 0.5131, 0.4837, 0.9675], ["O", 0.7831, 0.2384, 0.8465], ["Hf", 0.1487, 0.4846, 0.6436], ["O", 0.9938, 0.9713, 0.6192], ["Hf", 0.925, 0.3459, 0.8752], ["Si", 0.6757, 0.1707, 0.6288], ["O", 0.2087, 0.9347, 0.9041], ["Si", 0.1197, 0.2205, 0.6796], ["O", 0.6722, 0.791, 0.6742], ["Si", 0.2471, 0.5128, 0.9439], ["Si", 0.0663, 0.9937, 0.7551], ["Hf", 0.0955, 0.9259, 0.8699], ["O", 0.3257, 0.3808, 0.8751], ["Si", 0.5067, 0.3422, 0.9528], ["O", 0.0137, 0.6232, 0.7402], ["O", 0.0159, 0.1141, 0.7535], ["O", 0.4664, 0.462, 0.6197], ["O", 0.1579, 0.8324, 0.9646], ["O", 0.497, 0.1097, 0.9137], ["O", 0.1342, 0.8285, 0.6194], ["O", 0.3612, 0.1803, 0.6184], ["O", 0.9218, 0.8396, 0.8407], ["O", 0.0039, 0.9845, 0.9637], ["Hf", 0.8218, 0.8875, 0.7021], ["O", 0.6724, 0.3124, 0.6174], ["O", 0.7554, 0.1393, 0.7801], ["O", 0.5254, 0.352, 0.6635], ["O", 0.6518, 0.8125, 0.9673], ["O", 0.9945, 0.0605, 0.6869], ["O", 0.533, 0.3786, 0.9196], ["O", 0.1412, 0.5564, 0.6992], ["O", 0.2501, 0.2461, 0.6581], ["O", 0.121, 0.5005, 0.9225], ["O", 0.3306, 0.6686, 0.6191], ["O", 0.6446, 0.6092, 0.8638], ["O", 0.9418, 0.8836, 0.8968], ["O", 0.9695, 0.6387, 0.9185], ["Hf", 0.5123, 0.7593, 0.6497], ["Si", 0.6557, 0.7643, 0.7701], ["O", 0.1681, 0.358, 0.6168], ["O", 0.6423, 0.3202, 0.9653], ["O", 0.233, 0.5601, 0.7472], ["O", 0.8635, 0.5046, 0.6863], ["O", 0.9718, 0.81, 0.6667], ["Si", 0.9878, 0.8252, 0.6328], ["Hf", 0.5017, 0.51, 0.8957], ["Hf", 0.0041, 0.8249, 0.9405], ["O", 0.5311, 0.0217, 0.6184], ["O", 0.0535, 0.5257, 0.8554], ["O", 0.2332, 0.6596, 0.7967], ["O", 0.4958, 0.9033, 0.6749], ["O", 0.7321, 0.8856, 0.7448], ["O", 0.0085, 0.5023, 0.619], ["Si", 0.9066, 0.918, 0.8116], ["O", 0.6126, 0.4025, 0.7265], ["O", 0.7363, 0.833, 0.8004], ["O", 0.385, 0.558, 0.9237], ["Si", 0.0687, 0.516, 0.7311], ["Si", 0.333, 0.7025, 0.7687], ["Si", 0.6146, 0.0505, 0.6888], ["O", 0.3268, 0.6576, 0.9654], ["O", 0.6469, 0.8234, 0.6177], ["O", 0.846, 0.352, 0.9155], ["O", 0.3892, 0.6999, 0.8516]]}, "definitions": "The barrier for holes is the channel's valence edge less the insulator's, and that for electrons is the insulator's conduction edge less the channel's. By our own rule, the glass's valence edge passes over one filled level for every 20 anions, which in oxides usually puts it 0.2 to 0.7 eV under the highest, and with nitrogen can put it further. Its conduction edge passes over up to as many empty levels that are spread over fewer than ten atoms.", "run_times": ["r²SCAN and HSE06 on the channel's crystal (8 atoms): 8 s on 16 vCPUs (Intel Xeon).", "melt, quench and vibrations of the glass with PET-MAD, 6 runs (108 atoms): 848 to 2,033 s each on 4 vCPUs (AMD EPYC, Intel Xeon).", "r²SCAN relaxation of the glass in the DFT code, 6 runs (108 atoms): 125 to 521 s each on 16 vCPUs (AMD EPYC, Intel Xeon).", "levels of the glass in the DFT code, once with HSE06 and twice with dielectric-dependent PBE0, 6 runs (108 atoms): 339 to 556 s each on 16 vCPUs (AMD EPYC).", "melt and quench of the insulator on the channel with PET-MAD, 10 runs (282 atoms): 661 to 1,639 s each on 16 vCPUs (AMD EPYC, Intel Xeon).", "r²SCAN relaxation of the stack in the DFT code, 10 runs (378 atoms): 172 to 456 s each on 16 vCPUs (AMD EPYC, Intel Xeon)."]}